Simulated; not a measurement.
{"formula": "LaFe4Sb12", "space_group": "Im-3", "property": "surface energy and work function", "of": {"face": "(1 1 1)", "terminations": ["half a plane of Fe, with 3 Sb at 0.40 Å beneath it as cut", "half a plane of Fe, with 3 Sb at 0.40 Å beneath it as cut"]}, "method": {"name": "r²SCAN on a slab", "program": "dft"}, "notes": ["The cut leaves half of one plane on each side, and a face that ends in a whole plane can have very different values.", "The slab's two sides end in the same planes, but their atoms may lie differently, so its energy and stress are their means, and any pair of numbers has one for each.", "The slab is bare and stoichiometric. A learned potential (PET-OMat) chose its cut and starting positions, from which r²SCAN relaxed it, with its middle held.", "The values leave out spin–orbit coupling.", "The remaining notes are on the crystal's structure and ground state.", "r²SCAN puts the magnetic metals Cr, Fe and Co too low in energy beside many of their compounds, so one that has been made can seem unstable, most of all where that element is among its competing phases.", "r²SCAN can give a metal moments that are too large, or that the real one lacks, and can choose the wrong order."], "caution": "Some of these results are doubtful; see the notes after them.", "values": {"mean_surface_energy_J_per_m2": null, "work_function_eV": null}, "structure": {"cell": {"a": 9.173}, "sites": [["La", "2a", 0, 0, 0], ["Fe", "8c", 0.25, 0.25, 0.25], ["Sb", "24g", 0, 0.1614, 0.3364]], "relaxed_in": "r²SCAN", "starting_structure": "a calculated one from the Materials Project", "slab": {"atoms": 68, "thickness_A": 10.6, "surface_cell": {"a": 12.97, "b": 12.97, "gamma": 60.0}}}, "ground_state": {"method": "r²SCAN", "program": "dft", "energy_above_hull_meV_per_atom": 46, "magnetic_order": "antiferromagnetic"}, "notes_on_the_results": {"notes": ["Those differ slightly, which adds to the error of any difference between the runs, and can by itself fail a check.", "The slab, or the cell that it's set against, may not have kept the crystal's state of spins and orbitals. So its figures are unreliable, and none is given as a value.", "The cut breaks 8.2 Fe–Sb (2.56 Å), 8.2 Sb–Sb (2.96 to 3.00 Å) and 4.1 La–Sb (3.42 Å) bonds per nm², for the two new faces together."], "on_the_method": {"known_error": "None applies, since it gives no value."}}, "run_times": {"this_property": ["The learned potential PET-OMat, first guess at the structure, which DFT may not use (34 atoms): 11 s on 4 vCPUs (AMD EPYC).", "The learned potential PET-OMat, screening and relaxations of candidate slabs, 3 runs (at most 96 atoms): from 84 s (1 face) to 2.1 min (3 faces) on 16 vCPUs (AMD EPYC), summing to 5.2 min.", "r²SCAN relaxation in a fixed cell, 4 runs (68 atoms, spin-polarised, cell with vacuum): from 10 min (16 k-points, 6 steps) to 49 min (9 k-points, 29 steps) on 16 vCPUs (Intel Xeon), summing to 2.0 h.", "r²SCAN single point, 5 runs (spin-polarised): from 3.2 min (34 atoms, 288 k-points) to 34 min (68 atoms, 25 k-points, cell with vacuum) on 16 vCPUs, summing to 59 min.", "r²SCAN single point, 2 runs (34 atoms, spin-polarised): 8 s (300 k-points) and 12 s (325 k-points) on one H100 GPU.", "r²SCAN single point (68 atoms, 30 k-points, spin-polarised, cell with vacuum): 21 min on 32 vCPUs (Intel Xeon).", "r²SCAN relaxation in a fixed cell, with its SCF unconverged (68 atoms, 9 k-points, spin-polarised, cell with vacuum, 4 steps): 58 min on 16 vCPUs (AMD EPYC).", "r²SCAN relaxation in a fixed cell (68 atoms, 9 k-points, spin-polarised, cell with vacuum, 12 steps): 9.6 h on 32 vCPUs (Intel Xeon).", "Together these used 381 vCPU-hours and 21 s of an H100.", "These runs were for 5 cuts of its faces together."]}}